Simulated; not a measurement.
{"formula": "K2SiSe3", "space_group": "C2/m", "property": "electric field gradients and quadrupole couplings", "method": {"name": "r²SCAN+rVV10", "program": "dft", "known_error": "In our tests on 74 crystals, 83 quadrupole couplings of various elements lay typically 10% from the measured ones, and within 25% four times in five, though small ones can be far off."}, "notes": ["The gradients are for atoms at rest. Vzz is the tensor's principal value of largest size. A coupling is the size of eQVzz/h, for the isotope's tabulated quadrupole moment Q (Stone, IAEA, INDC(NDS)-0833, 2021). A site's number counts its element's sites in the structure's order.", "The remaining notes are on the crystal's structure and ground state.", "The gap in r²SCAN+rVV10 is typically 20 to 30% too narrow, by our tests."], "structure": {"cell": {"a": 13.342, "b": 6.889, "c": 9.555, "beta": 124.6}, "sites": [["K", "4i", 0.0866, 0, 0.3713], ["K", "4i", 0.3123, 0, 0.1846], ["Si", "4i", 0.3794, 0, 0.8148], ["Se", "4g", 0, 0.2486, 0], ["Se", "4i", 0.1986, 0, 0.7755], ["Se", "4i", 0.3854, 0, 0.5874]], "relaxed_in": "r²SCAN+rVV10", "starting_structure": "a calculated one, made by putting other elements into a structure from the Materials Project or the Crystallography Open Database and relaxing it with the learned potential PET-OMat"}, "values": {"sites": {"K1": {"Vzz_1e21_V_per_m2": 1.05, "asymmetry": 0.45, "Vzz_axis": "at 53° to its shortest bond (to Se)", "isotope": "39K", "quadrupole_coupling_size_MHz": 1.53, "highest_NQR_line_MHz": 0.79}, "K2": {"Vzz_1e21_V_per_m2": 1.29, "asymmetry": 0.43, "Vzz_axis": "at 70° to its shortest bond (to Se)", "isotope": "39K", "quadrupole_coupling_size_MHz": 1.88, "highest_NQR_line_MHz": 0.971}, "Si": {"Vzz_1e21_V_per_m2": -3.05, "asymmetry": 0.65}, "Se1": {"Vzz_1e21_V_per_m2": -28.6, "asymmetry": 0.49}, "Se2": {"Vzz_1e21_V_per_m2": 29.5, "asymmetry": 0.17}, "Se3": {"Vzz_1e21_V_per_m2": 30.4, "asymmetry": 0.1}}}, "ground_state": {"method": "r²SCAN+rVV10", "program": "dft", "energy_above_hull_meV_per_atom": 0, "magnetic_order": "none"}, "run_times": {"this_property": ["r²SCAN+rVV10 single point with electric field gradients (12 atoms, 108 k-points): 11 s on 16 vCPUs (Intel Xeon)."]}}